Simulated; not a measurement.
{"formula": "Nb3Fe8Ir", "space_group": "P3m1", "property": "Bader charges", "method": {"name": "r²SCAN, with Bader's analysis of the density", "program": "our DFT code", "known_error": "In our tests on over 100 crystals, our DFT code's and VASP's mean charges of an element differed by 0.01 e in the median, and by about 0.3 e at most, in perchlorates, where our DFT code's match a calculation with all the electrons."}, "notes": ["Sites are numbered by element in the order of the structure's list, and are given only where an element's atoms differ by 0.05 e or more.", "A Bader charge is not an oxidation state: in a salt it's usually smaller, and in an alloy it also counts how the atoms share the space.", "Our own script averages the atoms' charges, and gives any maximum of the density on a bond between two like atoms of a non-metal or metalloid to those atoms.", "Electrons between the atoms, as in an electride, count as an atom's unless the density has a maximum there.", "The values leave out spin–orbit coupling.", "The remaining notes are on the crystal's structure and ground state.", "r²SCAN puts the magnetic metals Cr, Fe and Co too low in energy beside many of their compounds, so one that has been made can seem unstable, most of all where that element is among its competing phases.", "r²SCAN can give a metal moments that are too large, or that the real one lacks, and can choose the wrong order."], "caution": "The crystal's structure or ground state is in some doubt; see the notes after the results.", "values": {"mean_charges_e": {"Nb": 1.03, "Fe": -0.24, "Ir": -1.21}, "charges_of_unlike_sites_e": {"Nb1": 1.19, "Nb2": 0.91, "Nb3": 1.0, "Fe1": -0.39, "Fe2": -0.03, "Fe3": -0.28, "Fe4": -0.21}, "mean_basin_volumes_Å3": {"Nb": 14.3, "Fe": 12.2, "Ir": 20.0}}, "structure": {"cell": {"a": 4.837, "c": 7.9}, "sites": [["Nb", "1a", 0, 0, 0], ["Nb", "1a", 0, 0, 0.3917], ["Nb", "1b", "1/3", "2/3", 0.5354], ["Fe", "1c", "2/3", "1/3", 0.452], ["Fe", "1c", "2/3", "1/3", 0.9533], ["Fe", "3d", 0.497, 0.503, 0.2038], ["Fe", "3d", 0.835, 0.165, 0.7039], ["Ir", "1b", "1/3", "2/3", 0.9035]], "relaxed_in": "r²SCAN", "starting_structure": "a calculated one from the Alexandria database"}, "ground_state": {"method": "r²SCAN", "program": "our DFT code", "energy_above_hull_meV_per_atom": 94, "magnetic_order": "ferrimagnetic"}, "notes_on_the_results": {"notes": ["The remaining notes are on the crystal's structure and ground state.", "Another structure of this formula, one from OQMD in space group R3m, lies 11 meV per atom below the crystal."]}, "run_times": {"this_property": ["Our DFT code, r²SCAN single point with Bader charges (12 atoms, 800 k-points, spin-polarised): 51 s on 16 vCPUs (AMD EPYC)."]}}